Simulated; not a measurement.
{"series": "added Cl (3/2 for each (1×1) cell), on bare fcc (110) faces of the class: metal", "what_changes": "the material, and with it the slab's cell and thickness", "about": "These values are gathered from the members' own records, and the series may have further members that aren't given here. A pair of members is compared in the methods that have both. The methods disagree on it if two put it in opposite orders, each by more than any stated margin, and it's otherwise too close to tell if one is within that margin. Signs are counted likewise. A percentage is null where the mean size is within the margin. Agreement between methods doesn't show that they're right.", "quantities": [{"quantity": "the mean energy of 1/2 Cl₂(g) → Cl(surface), in eV", "methods_and_checks": ["r²SCAN+rVV10, on the lowest structures that a search on learned potentials and DFT's relaxations found. A mean or a change counts from the starting surface. RPBE and rev-vdW-DF2 are single points on the r²SCAN+rVV10 structures and lattice, and of those only rev-vdW-DF2 has dispersion. The cell keeps the untreated lattice, so a modified layer can be strained. Energies have no zero-point, thermal or spin–orbit terms, and none is a barrier. Against measurements, r²SCAN+rVV10 overbound atoms on metals by a mean 12% of their bonds (28% for halogens), where RPBE erred by 5%, and its shifts of levels were off by 38%. Both missed our marks."], "members": [{"member": "bare Al(110), at 13.3 per nm²", "note": "Back bonds broken in the cell: 20. Added atoms that lie beneath a neighbour: 4. Atoms other than H, N, O, S and halogens that lie over 1.2 Å from the starting places that they best match: 3 Al (up to 5.6 Å; 3 lifted by over 1.5 Å, and at most 4.2).", "r²SCAN+rVV10": -2.41, "RPBE": -1.98, "rev-vdW-DF2": -2.24}, {"member": "bare Cu(110), at 16.7 per nm²", "note": "Back bonds broken in the cell: 34. Added atoms that lie beneath a neighbour: 4. Atoms other than H, N, O, S and halogens that lie over 1.2 Å from the starting places that they best match: 6 Cu (up to 5.4 Å; 6 lifted by over 1.5 Å, and at most 5.2). New bonds among the surface's own atoms: 9 Cu–Cu.", "r²SCAN+rVV10": -1.74, "RPBE": -1.12, "rev-vdW-DF2": -1.49}, {"member": "bare Pd(110), at 14.0 per nm²", "note": "Back bonds broken in the cell: 26. Added atoms that lie beneath a neighbour: 8. Atoms other than H, N, O, S and halogens that lie over 1.2 Å from the starting places that they best match: 4 Pd (up to 4.2 Å; 4 lifted by over 1.5 Å, and at most 3.0). Its own record lists a doubt.", "r²SCAN+rVV10": -1.48, "RPBE": -0.89, "rev-vdW-DF2": -1.3}, {"member": "bare Pt(110), at 13.8 per nm²", "note": "Back bonds broken in the cell: 11. Added atoms that lie beneath a neighbour: 3. Atoms other than H, N, O, S and halogens that lie over 1.2 Å from the starting places that they best match: 2 Pt (up to 5.3 Å; 1 lifted by over 1.5 Å, and at most 3.7). New bonds among the surface's own atoms: 1 Pt–Pt. Its own record lists a doubt.", "r²SCAN+rVV10": -1.42, "RPBE": -0.82, "rev-vdW-DF2": -1.25}], "agreement": {"margin": 0.03, "all methods": {"on_each_member's_sign": {"agree": 4, "disagree": 0}, "on_each_pair's_order": {"agree": 6, "disagree": 0}}, "RPBE against r²SCAN+rVV10": {"on_each_member's_sign": {"agree": 4, "disagree": 0}, "on_each_pair's_order": {"agree": 6, "disagree": 0}, "mean_difference": 0.56, "mean_absolute_difference_as_percent_of_the_mean_size": 31.8, "mean_absolute_difference_in_changes_between_members_as_percent_of_their_mean_size": 18.0}, "rev-vdW-DF2 against r²SCAN+rVV10": {"on_each_member's_sign": {"agree": 4, "disagree": 0}, "on_each_pair's_order": {"agree": 6, "disagree": 0}, "mean_difference": 0.192, "mean_absolute_difference_as_percent_of_the_mean_size": 10.9, "mean_absolute_difference_in_changes_between_members_as_percent_of_their_mean_size": 7.7}}}, {"quantity": "the change of the work function, in eV", "methods_and_checks": ["r²SCAN+rVV10, on the lowest structures that a search on learned potentials and DFT's relaxations found. A mean or a change counts from the starting surface. RPBE and rev-vdW-DF2 are single points on the r²SCAN+rVV10 structures and lattice, and of those only rev-vdW-DF2 has dispersion. The cell keeps the untreated lattice, so a modified layer can be strained. Energies have no zero-point, thermal or spin–orbit terms, and none is a barrier. Against measurements, r²SCAN+rVV10 overbound atoms on metals by a mean 12% of their bonds (28% for halogens), where RPBE erred by 5%, and its shifts of levels were off by 38%. Both missed our marks. A rebuilt layer's shift of levels depends on the structure that its search ended in, which all the methods share. In 76 such layers a second search moved it by a mean 22% (0.24 eV) in r²SCAN+rVV10, and by up to 2 eV, with a change of sign. It moved 78 plain overlayers' shifts by a mean 4%, and seven of those by 0.05 to 0.5 eV."], "members": [{"member": "bare Al(110), at 13.3 per nm²", "r²SCAN+rVV10": 1.44, "RPBE": 1.44, "rev-vdW-DF2": 1.41}, {"member": "bare Cu(110), at 16.7 per nm²", "r²SCAN+rVV10": 1.1, "RPBE": 1.12, "rev-vdW-DF2": 1.03}, {"member": "bare Pd(110), at 14.0 per nm²", "note": "Its own record lists a doubt.", "r²SCAN+rVV10": 1.48, "RPBE": 1.35, "rev-vdW-DF2": 1.16}, {"member": "bare Pt(110), at 13.8 per nm²", "note": "Its own record lists a doubt.", "r²SCAN+rVV10": 2.07, "RPBE": 1.95, "rev-vdW-DF2": 1.72}], "agreement": {"margin": 0.03, "all methods": {"on_each_member's_sign": {"agree": 4, "disagree": 0}, "on_each_pair's_order": {"agree": 5, "disagree": 1}}, "RPBE against r²SCAN+rVV10": {"on_each_member's_sign": {"agree": 4, "disagree": 0}, "on_each_pair's_order": {"agree": 5, "disagree": 1}, "mean_difference": -0.0575, "mean_absolute_difference_as_percent_of_the_mean_size": 4.4, "mean_absolute_difference_in_changes_between_members_as_percent_of_their_mean_size": 19.3}, "rev-vdW-DF2 against r²SCAN+rVV10": {"on_each_member's_sign": {"agree": 4, "disagree": 0}, "on_each_pair's_order": {"agree": 5, "disagree": 1}, "mean_difference": -0.193, "mean_absolute_difference_as_percent_of_the_mean_size": 12.6, "mean_absolute_difference_in_changes_between_members_as_percent_of_their_mean_size": 41.0}}}]}